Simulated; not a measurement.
{"series": "Guests making the same hops into vacancies of amorphous Ta₂N, in which only the guest changes", "guest": "V", "host": "amorphous Ta₂N", "what": "One V atom on a site of Ta, hopping into a vacancy of that site's element beside it. A real glass needn't diffuse by vacancies, which can close up, above all when it's warm.", "method": "Plane-wave PAW DFT in our DFT code, in neutral cells at the host's own lattice, with a Gaussian smearing of 0.1 eV and no vibrational terms. r²SCAN relaxed the atoms to about 0.025 eV/Å, and ran climbing-image elastic bands to 0.06, at the one k-point (¼, ¼, ¼) and without the program's default test that a top has only one unstable direction. Its energies are single points with a search for lower electronic states, on a shifted 2×2×2 mesh, with a smooth cutoff centred on 510 eV, and are extrapolated to no smearing. PBEsol and RPBE have the same structures, scaled to the host's volume in that functional, with no relaxation or search of their own, so a very low barrier can come out negative. They start from r²SCAN's state, or for a foreign guest from V to Ni afresh, with a moment on it.", "search": "The learned potential PET-MAD-S 1.6 tried 24 random vacancies, each with up to three of its nearest like atoms. 23 stayed open at both ends of a hop with a barrier, and each took its easiest such hop. r²SCAN ran 12 of them for the host's own atom, and these are among those that it confirmed. So they aren't a fair sample of all its sites, and probably favour that atom over a guest. A guest starts from that atom's band. The potential also relaxed three bowed paths for it, and r²SCAN ran the lowest that went another way, if that was about as low. Other neighbours' hops, and the vacancy's way back round the guest, weren't tried.", "definitions": "The substitution energy is that of exchanging a host atom for the guest, with both elements as reservoirs. It and the binding count from any lower state to which the host relaxed once its atom was put back (host_settled_by_eV). A vacancy's formation energy is against its own element too. The binding is positive where the guest makes the vacancy cheaper to form. The barrier is the path's top over its start. The activation over the host's own atom is the guest's barrier, less that atom's on the same hop and less the binding. An element's reference is its crystal, relaxed in each functional: body-centred cubic V; body-centred cubic Ta. A rate is (kT/h) exp(−barrier/kT), with that prefactor assumed, for a guest that is already at the start. It ignores the hop back, and so is no rate of diffusion. Neighbours lie within 0.45 Å of the sum of the two covalent radii. Charges and volumes are Bader's, and are null where the program warned of unstable basins at or beside the guest, and for Be, whose charges proved erratic. Moments are Hirshfeld's, and in a host that is otherwise no magnet a small one on the cell alone may be an artefact. atoms_near lists those within 3.6 Å of the guest, by their x, y and z from it in Å. band is at the one k-point, and gives each image's distance of the guest from its start in Å, and its energy in eV. Of the other bands, an unfinished one was usually stopped as too high, so its top is no saddle, and one to no well ends under 0.05 eV below its top. band's_warnings are the program's own codes. estimated_change_at_a_relaxed_volume_eV comes from the pressures and the bulk modulus, and isn't included in any value.", "lab_check": "This sort of host hasn't been checked. In metallic glasses, changes between guests in the main method's mean activation over the host's own atom missed those in measured activation energies of diffusion by 105% of their size.", "known_errors": "Sites differ, and one guest's barriers in one host scatter by a median 60% of their mean. A missed path leaves a barrier too high. Twice as many bowed paths from another seed moved 48 barriers by a mean of 0.000 eV (0.0% of their mean size). Going from the one k-point to the mesh moved 1309 barriers of voids and vacancies by a mean of 0.05 eV (5% of their mean size), and a 3×3×3 mesh then moved 16 voids' barriers by a mean of 0.02 eV (1% of their mean size). VASP's r²SCAN, on the same structures, differed from 23 barriers by a mean of 0.005 eV (0.5% of their mean size). The test of a top's order left 13 voids' barriers unchanged, 12 of them in metallic glasses. Three more, in trial cells of nitrides, gave no comparison, as the repeat found a lower start. No larger cell was tried.", "the_host": {"cells": "3 periodic cells with no surface, chosen from four or five for a low energy and no strong Bragg peak, though so small a cell can be partly ordered or demixed. Learned potentials quenched them from the melt (NEP89, under 1 GPa, at about 600 K/ps; PET-MAD-S 1.6 at about 3000 K/ps), with springs to keep hot anions from pairing. The learned PET-MAD-S 1.6 annealed each briefly and kept whichever of 460 or more local disturbances, swaps of unlike atoms among them, lowered it, and r²SCAN relaxed it to about zero stress. Such a glass can still settle further, and a deposited film can be more porous, less pure or crystalline.", "atoms_in_a_cell": {"N": 36, "Ta": 72}, "in_r²SCAN_without_spin": {"density_g_cm3": 14.87, "one_cell's_rough_bulk_modulus_GPa": 240, "states_at_the_Fermi_level_per_eV_and_atom": 0.42, "mean_Bader_charges_e": {"N": -1.76, "Ta": 0.88}}}, "over_the_hops": {"on_Ta_sites": {"substitution_energy_eV": {"count": 4, "mean": {"r²SCAN": -0.21, "PBEsol": -0.14, "RPBE": -0.17}, "r²SCAN's_range": [-0.29, -0.14], "r²SCAN's_standard_error": 0.03, "methods'_agreement_beyond_0.05_eV": {"on_each_member's_sign": {"agree": 3, "disagree": 0, "too_close_to_tell": 1}, "on_each_pair's_order": {"agree": 4, "disagree": 0, "too_close_to_tell": 2}}}, "binding_to_the_vacancy_eV": {"count": 4, "mean": {"r²SCAN": -0.04, "PBEsol": -0.15, "RPBE": -0.1}, "r²SCAN's_range": [-0.26, 0.37], "r²SCAN's_standard_error": 0.14, "methods'_agreement_beyond_0.05_eV": {"on_each_member's_sign": {"agree": 4, "disagree": 0}, "on_each_pair's_order": {"agree": 5, "disagree": 1}}}, "barrier_eV": {"count": 4, "mean": {"r²SCAN": 0.53, "PBEsol": 0.57, "RPBE": 0.51}, "r²SCAN's_range": [0.43, 0.73], "r²SCAN's_standard_error": 0.07, "methods'_agreement_beyond_0.05_eV": {"on_each_member's_sign": {"agree": 4, "disagree": 0}, "on_each_pair's_order": {"agree": 2, "disagree": 1, "too_close_to_tell": 3}}}, "activation_over_the_host's_own_atom_eV": {"count": 4, "mean": {"r²SCAN": -0.1, "PBEsol": 0.03, "RPBE": -0.06}, "r²SCAN's_range": [-0.35, 0.25], "r²SCAN's_standard_error": 0.13, "methods'_agreement_beyond_0.05_eV": {"on_each_member's_sign": {"agree": 3, "disagree": 1}, "on_each_pair's_order": {"agree": 5, "disagree": 0, "too_close_to_tell": 1}}}}}, "hops": [{"hop": 1, "cell": 1, "between_sites_of": "Ta", "barrier_eV": {"r²SCAN": 0.48, "RPBE": 0.54}, "end_over_start_eV": {"r²SCAN": -1.08, "PBEsol": -0.78, "RPBE": -0.98}, "substitution_energy_eV": {"r²SCAN": -0.23, "PBEsol": -0.22, "RPBE": -0.23}, "binding_to_the_vacancy_eV": {"r²SCAN": 0.37, "PBEsol": 0.25, "RPBE": 0.29}, "activation_over_the_host's_own_atom_eV": {"r²SCAN": -0.18, "PBEsol": -0.07, "RPBE": -0.11}, "barrier_of_the_host's_own_atom_eV": {"r²SCAN": 0.29, "PBEsol": 0.47, "RPBE": 0.35}, "vacancy's_formation_energy_with_no_guest_eV": {"r²SCAN": 2.66, "PBEsol": 2.77, "RPBE": 2.37}, "log10_of_the_hop's_rate_per_s": {"100 °C": {"r²SCAN": 6.5, "PBEsol": 4.1, "RPBE": 5.6, "spread": 2.4}, "400 °C": {"r²SCAN": 9.6, "PBEsol": 8.3, "RPBE": 9.1, "spread": 1.3}}, "in_r²SCAN": {"with_no_vacancy": {"distance_from_the_site_Å": 0.0, "neighbours": {"N": {"count": 3, "shortest_Å": 1.94, "mean_Å": 2.03}, "Ta": {"count": 10, "shortest_Å": 2.72, "mean_Å": 3.02}}, "charge_e": 0.94, "volume_Å³": 11.4, "moment_μB": 0.0}, "at_the_start": {"neighbours": {"N": {"count": 4, "shortest_Å": 1.95, "mean_Å": 2.09}, "Ta": {"count": 8, "shortest_Å": 2.64, "mean_Å": 2.96}}, "charge_e": 1.17, "volume_Å³": 11.5, "moment_μB": 1.1, "cell's_moment_μB": 1.2, "moment's_size_in_each_method_μB": {"r²SCAN": 1.1, "PBEsol": 0.0, "RPBE": 0.6}, "atoms_near": "N 0.94 1.25 -1.17; N -1.47 0.41 -1.33; N 0.22 -0.77 1.90; N 1.33 -1.36 -1.29; Ta 1.65 -1.86 0.86; Ta 0.09 -0.28 -2.66; Ta -2.84 -0.15 0.11; Ta -0.91 2.48 -1.20; Ta -1.48 -2.08 1.61; Ta 2.89 0.14 -1.05; Ta -1.43 0.64 2.68; Ta 1.63 0.33 2.95; N -2.87 1.47 1.49"}, "at_the_top": {"neighbours": {"N": {"count": 4, "shortest_Å": 1.9, "mean_Å": 2.3}, "Ta": {"count": 9, "shortest_Å": 2.79, "mean_Å": 3.08}}, "charge_e": 1.02, "volume_Å³": 12.8, "moment_μB": 1.7, "cell's_moment_μB": 1.6, "moment's_size_in_each_method_μB": {"r²SCAN": 1.7, "PBEsol": 0.0, "RPBE": 1.0}, "atoms_near": "N 0.64 0.61 -1.68; N -0.05 -1.51 1.48; N -1.78 -0.22 -1.77; N -0.15 1.08 2.43; Ta 1.31 -2.45 0.26; Ta -1.24 1.83 -1.78; Ta 1.37 -0.37 2.50; Ta -1.79 -0.08 2.28; Ta 2.59 -0.55 -1.64; Ta -0.26 -0.98 -2.98; N 1.23 -2.15 -1.98; Ta -3.09 -0.82 -0.38; Ta 2.98 1.43 0.52; N -3.14 0.79 1.00; Ta -1.78 -2.76 1.19; N 1.64 2.92 1.16"}, "moving_most_across_the_top": "the guest", "at_the_end": {"neighbours": {"N": {"count": 2, "shortest_Å": 2.07, "mean_Å": 2.08}, "Ta": {"count": 10, "shortest_Å": 2.52, "mean_Å": 3.04}}, "charge_e": 0.7, "volume_Å³": 12.7, "moment_μB": 1.3, "cell's_moment_μB": 1.2, "moment's_size_in_each_method_μB": {"r²SCAN": 1.3, "PBEsol": 0.0, "RPBE": 0.5}}, "jump_Å": 4.21, "neighbours_left_behind": 10, "other_atoms_that_moved_over_1_Å": [], "band": [[0.0, 0.0], [0.4, 0.08], [0.9, 0.49], [1.6, 0.37], [2.2, -0.17], [2.3, -0.21], [2.3, -0.35], [2.5, -0.18], [3.0, -0.35], [3.6, -0.91], [4.2, -1.07]], "moved_with_spin": true, "rise_in_the_cell's_pressure_from_start_to_top_GPa": 0.07, "estimated_change_at_a_relaxed_volume_eV": {"barrier": 0.0}}}, {"hop": 2, "cell": 1, "between_sites_of": "Ta", "barrier_eV": {"r²SCAN": 0.73, "PBEsol": 0.6}, "end_over_start_eV": {"r²SCAN": -0.37, "PBEsol": -0.51, "RPBE": -0.44}, "substitution_energy_eV": {"r²SCAN": -0.29, "PBEsol": -0.23, "RPBE": -0.28}, "binding_to_the_vacancy_eV": {"r²SCAN": -0.08, "PBEsol": -0.12, "RPBE": -0.12}, "activation_over_the_host's_own_atom_eV": {"r²SCAN": -0.35, "PBEsol": -0.37, "RPBE": -0.38}, "barrier_of_the_host's_own_atom_eV": {"r²SCAN": 1.17, "PBEsol": 1.09, "RPBE": 1.15}, "vacancy's_formation_energy_with_no_guest_eV": {"PBEsol": 1.79, "RPBE": 1.34}, "log10_of_the_hop's_rate_per_s": {"100 °C": {"r²SCAN": 3.0, "PBEsol": 4.8, "RPBE": 4.1, "spread": 1.8}, "400 °C": {"r²SCAN": 7.6, "PBEsol": 8.7, "RPBE": 8.3, "spread": 1.1}}, "in_r²SCAN": {"with_no_vacancy": {"distance_from_the_site_Å": 0.3, "neighbours": {"N": {"count": 4, "shortest_Å": 1.91, "mean_Å": 2.07}, "Ta": {"count": 11, "shortest_Å": 2.63, "mean_Å": 3.07}}, "charge_e": 1.24, "volume_Å³": 9.4, "moment_μB": 0.0}, "at_the_start": {"neighbours": {"N": {"count": 4, "shortest_Å": 1.87, "mean_Å": 2.06}, "Ta": {"count": 10, "shortest_Å": 2.67, "mean_Å": 3.09}}, "charge_e": 1.27, "volume_Å³": 10.2, "moment_μB": 0.0, "atoms_near": "N 1.87 0.06 0.03; N -1.33 1.40 0.04; N -1.41 -1.38 -0.51; N -0.50 -0.11 2.33; Ta -0.45 1.79 -1.94; Ta -1.30 -1.82 1.50; Ta 2.19 1.88 -0.84; Ta 2.37 -1.82 -0.39; Ta -1.84 -0.55 -2.34; Ta -0.08 -2.93 -1.08; Ta -0.21 3.09 0.56; Ta -2.24 1.19 2.01; Ta 2.82 0.48 1.78"}, "at_the_top": {"neighbours": {"N": {"count": 4, "shortest_Å": 1.92, "mean_Å": 2.17}, "Ta": {"count": 7, "shortest_Å": 2.5, "mean_Å": 2.87}}, "charge_e": 1.04, "volume_Å³": 10.6, "moment_μB": 0.0}, "moving_most_across_the_top": "the guest", "at_the_end": {"neighbours": {"N": {"count": 3, "shortest_Å": 1.92, "mean_Å": 2.02}, "Ta": {"count": 9, "shortest_Å": 2.63, "mean_Å": 2.98}}, "charge_e": 1.07, "volume_Å³": 10.8, "moment_μB": 0.0}, "jump_Å": 2.45, "neighbours_left_behind": 8, "other_atoms_that_moved_over_1_Å": [], "band": [[0.0, 0.0], [0.0, 0.11], [0.1, 0.23], [0.3, 0.51], [0.9], [1.4, 0.68], [1.7, 0.37], [2.2, -0.03], [2.5, -0.29]], "moved_with_spin": true, "rise_in_the_cell's_pressure_from_start_to_top_GPa": -0.78, "estimated_change_at_a_relaxed_volume_eV": {"barrier": -0.05}}}, {"hop": 3, "cell": 2, "between_sites_of": "Ta", "barrier_eV": {"r²SCAN": 0.43, "PBEsol": 0.38, "RPBE": 0.49}, "end_over_start_eV": {"r²SCAN": -0.01, "PBEsol": -0.31, "RPBE": 0.02}, "substitution_energy_eV": {"r²SCAN": -0.17, "PBEsol": -0.1, "RPBE": -0.14}, "binding_to_the_vacancy_eV": {"r²SCAN": -0.18, "PBEsol": -0.4, "RPBE": -0.33}, "activation_over_the_host's_own_atom_eV": {"r²SCAN": -0.11, "PBEsol": 0.2, "RPBE": 0.11}, "barrier_of_the_host's_own_atom_eV": {"r²SCAN": 0.72, "PBEsol": 0.58, "RPBE": 0.71}, "vacancy's_formation_energy_with_no_guest_eV": {"r²SCAN": 1.71, "PBEsol": 1.98, "RPBE": 1.4}, "log10_of_the_hop's_rate_per_s": {"100 °C": {"r²SCAN": 7.1, "PBEsol": 7.7, "RPBE": 6.3, "spread": 1.4}, "400 °C": {"r²SCAN": 10.0, "PBEsol": 10.3, "RPBE": 9.5, "spread": 0.8}}, "in_r²SCAN": {"with_no_vacancy": {"distance_from_the_site_Å": 0.0, "neighbours": {"N": {"count": 3, "shortest_Å": 2.04, "mean_Å": 2.28}, "Ta": {"count": 9, "shortest_Å": 2.62, "mean_Å": 2.88}}, "charge_e": 0.58, "volume_Å³": 12.5, "moment_μB": 0.3, "cell's_moment_μB": 0.2, "moment's_size_in_each_method_μB": {"r²SCAN": 0.3, "PBEsol": 0.0, "RPBE": 0.0}}, "at_the_start": {"neighbours": {"N": {"count": 2, "shortest_Å": 2.09, "mean_Å": 2.23}, "Ta": {"count": 9, "shortest_Å": 2.87, "mean_Å": 3.11}}, "charge_e": 0.76, "volume_Å³": 15.1, "moment_μB": 2.0, "cell's_moment_μB": 1.9, "moment's_size_in_each_method_μB": {"r²SCAN": 2.1, "PBEsol": 1.4, "RPBE": 1.7}, "atoms_near": "N 1.22 -1.18 -1.23; N -0.70 2.05 0.95; Ta -2.29 -1.71 0.24; Ta -0.42 -1.25 2.56; Ta -0.41 2.52 -1.41; Ta 1.11 -2.81 0.08; N -1.85 -1.71 -1.76; Ta -2.76 1.06 0.88; Ta 2.71 0.28 -1.54; Ta -2.51 0.28 -2.02; Ta 0.11 -0.96 -3.15; N -2.43 2.10 -0.97; N 0.28 0.50 3.50; Ta 1.00 2.99 1.68"}, "at_the_top": {"neighbours": {"N": {"count": 2, "shortest_Å": 2.06, "mean_Å": 2.16}, "Ta": {"count": 9, "shortest_Å": 2.67, "mean_Å": 3.16}}, "charge_e": 0.85, "volume_Å³": 14.8, "moment_μB": 2.3, "cell's_moment_μB": 2.5, "moment's_size_in_each_method_μB": {"r²SCAN": 2.3, "PBEsol": 1.6, "RPBE": 1.9}, "atoms_near": "N -1.18 1.68 -0.10; N -0.24 -0.01 2.25; Ta -0.99 -1.93 1.56; Ta 0.47 2.85 0.52; Ta 1.82 -0.27 -2.46; Ta -1.83 1.55 1.98; Ta 1.70 -0.92 2.50; N 2.41 2.08 0.03; Ta -0.87 1.95 -2.47; Ta 0.82 -3.05 -0.88; Ta -3.29 0.59 -0.26; N 0.68 -2.04 -2.61"}, "moving_most_across_the_top": "the guest", "at_the_end": {"neighbours": {"N": {"count": 3, "shortest_Å": 2.11, "mean_Å": 2.23}, "Ta": {"count": 10, "shortest_Å": 2.56, "mean_Å": 3.12}}, "charge_e": 0.93, "volume_Å³": 13.2, "moment_μB": 1.4, "cell's_moment_μB": 1.0, "moment's_size_in_each_method_μB": {"r²SCAN": 1.4, "PBEsol": 0.0, "RPBE": 0.4}}, "jump_Å": 2.12, "neighbours_left_behind": 6, "other_atoms_that_moved_over_1_Å": [], "band": [[0.0, 0.0], [0.1, 0.05], [0.6, 0.45], [0.9, 0.57], [1.1, 0.53], [1.3], [1.8, 0.47], [2.1, 0.28]], "moved_with_spin": true, "estimated_change_at_a_relaxed_volume_eV": {"barrier": -0.03}}}, {"hop": 4, "cell": 3, "between_sites_of": "Ta", "barrier_eV": {"r²SCAN": 0.49, "PBEsol": 0.63, "RPBE": 0.37}, "end_over_start_eV": {"r²SCAN": -1.29, "PBEsol": -0.84, "RPBE": -1.39}, "substitution_energy_eV": {"r²SCAN": -0.14, "PBEsol": -0.01, "RPBE": -0.02}, "binding_to_the_vacancy_eV": {"r²SCAN": -0.26, "PBEsol": -0.32, "RPBE": -0.23}, "activation_over_the_host's_own_atom_eV": {"r²SCAN": 0.25, "PBEsol": 0.34, "RPBE": 0.12}, "barrier_of_the_host's_own_atom_eV": {"r²SCAN": 0.5, "PBEsol": 0.61, "RPBE": 0.48}, "vacancy's_formation_energy_with_no_guest_eV": {"PBEsol": 2.78, "RPBE": 2.59}, "log10_of_the_hop's_rate_per_s": {"100 °C": {"r²SCAN": 6.3, "PBEsol": 4.3, "RPBE": 7.9, "spread": 3.6}, "400 °C": {"r²SCAN": 9.5, "PBEsol": 8.4, "RPBE": 10.4, "spread": 2.0}}, "in_r²SCAN": {"with_no_vacancy": {"distance_from_the_site_Å": 0.0, "neighbours": {"N": {"count": 5, "shortest_Å": 2.1, "mean_Å": 2.14}, "Ta": {"count": 9, "shortest_Å": 2.72, "mean_Å": 3.03}}, "charge_e": 1.33, "volume_Å³": 9.6, "moment_μB": 1.3, "cell's_moment_μB": 1.4, "moment's_size_in_each_method_μB": {"r²SCAN": 1.3, "PBEsol": 0.0, "RPBE": 0.7}}, "at_the_start": {"neighbours": {"N": {"count": 5, "shortest_Å": 2.09, "mean_Å": 2.14}, "Ta": {"count": 9, "shortest_Å": 2.82, "mean_Å": 3.16}}, "charge_e": 1.44, "volume_Å³": 10.3, "moment_μB": 1.5, "cell's_moment_μB": 1.5, "moment's_size_in_each_method_μB": {"r²SCAN": 1.5, "PBEsol": 0.3, "RPBE": 1.0}, "atoms_near": "N -1.67 1.14 0.56; N -0.70 -1.88 0.65; N 2.08 -0.39 -0.41; N -0.66 -0.69 -1.94; N 1.01 1.93 0.27; Ta 2.42 0.75 1.22; Ta -2.16 1.12 -1.58; Ta 1.56 -1.32 -2.09; Ta -2.62 -0.78 1.11; Ta -0.73 -2.71 -1.25; Ta -0.60 3.03 -0.25; Ta 1.02 -3.17 1.24; Ta -1.40 1.99 2.58; Ta -0.05 0.55 -3.52"}, "at_the_top": {"neighbours": {"N": {"count": 4, "shortest_Å": 2.07, "mean_Å": 2.25}, "Ta": {"count": 10, "shortest_Å": 2.61, "mean_Å": 3.26}}, "charge_e": 1.14, "volume_Å³": 12.4, "moment_μB": 1.5, "cell's_moment_μB": 1.1, "moment's_size_in_each_method_μB": {"r²SCAN": 1.5, "PBEsol": 0.0, "RPBE": 0.7}}, "moving_most_across_the_top": "the guest", "at_the_end": {"neighbours": {"N": {"count": 1, "shortest_Å": 2.01, "mean_Å": 2.01}, "Ta": {"count": 10, "shortest_Å": 2.66, "mean_Å": 2.93}}, "charge_e": 0.6, "volume_Å³": 13.1, "moment_μB": 0.9, "cell's_moment_μB": 1.1, "moment's_size_in_each_method_μB": {"r²SCAN": 0.9, "PBEsol": 0.0, "RPBE": 0.3}}, "jump_Å": 2.64, "neighbours_left_behind": 9, "other_atoms_that_moved_over_1_Å": [], "band": [[0.0, 0.0], [0.5, 0.24], [1.0, 0.49], [1.5, 0.39], [2.0, -0.17], [2.5, -0.95], [2.6, -1.14]], "moved_with_spin": true, "rise_in_the_cell's_pressure_from_start_to_top_GPa": 0.42, "estimated_change_at_a_relaxed_volume_eV": {"barrier": 0.02}}}], "run_times": ["r²SCAN relaxations and elastic bands in our DFT code, for a hop into a vacancy, 4 runs (107 atoms): 40 to 65 s each on one H200.", "searches for lower electronic states, and single points in r²SCAN, PBEsol and RPBE, in our DFT code, 6 runs (107 to 108 atoms): 59 to 171 s each on one H200.", "a search for paths on the learned potential PET-MAD-S 1.6, 4 runs (107 atoms): 305 to 412 s each on 4 vCPUs (AMD EPYC).", "r²SCAN relaxations and elastic bands in our DFT code, for a hop into a vacancy, 4 runs (107 atoms): 4,473 to 13,922 s each on 16 vCPUs (AMD EPYC, AMD EPYC 9755, Intel Xeon, Intel Xeon Platinum 8488C).", "searches for lower electronic states, and single points in r²SCAN, PBEsol and RPBE, in our DFT code, 7 runs (107 to 108 atoms): 1,243 to 11,296 s each on 16 vCPUs (AMD EPYC, AMD EPYC 9755, Intel Xeon, Intel Xeon 6975P-C).", "r²SCAN relaxations in our DFT code, of a guest on the host's site, 4 runs (108 atoms): 401 to 729 s each on 8 vCPUs (AMD EPYC).", "searches for lower electronic states, and single points in r²SCAN, PBEsol and RPBE, in our DFT code, 2 runs (107 to 108 atoms): 56 to 157 s each on one H100.", "r²SCAN relaxation of an element's crystal in our DFT code, 2 runs (1 atoms): 10 to 11 s each on 8 vCPUs (AMD EPYC).", "PBEsol relaxation of an element's crystal in our DFT code, 2 runs (1 atoms): 8 s each on 8 vCPUs (AMD EPYC).", "RPBE relaxation of an element's crystal in our DFT code, 2 runs (1 atoms): 8 to 9 s each on 8 vCPUs (AMD EPYC)."]}